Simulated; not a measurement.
{"formula": "BaMg2As2", "space_group": "P-3m1", "property": "point defect", "of": {"defect": "La on Ba's site"}, "method": {"name": "r²SCAN+rVV10 supercell at one k-point, searched from several starting structures in PBEsol, corrected for its size, and set against HSE06's band edges", "program": "VASP 6.6.1, with our DFT code for the band edges and the permittivity, and pydefect 0.10.1 for the correction", "known_error": "Twenty donors' levels were 0.15 eV from measured ones on average, but the seven deeper than 0.1 eV were 0.4 off and the worst 1.4; formation energies were 0.5 eV off for Schottky and Frenkel pairs, nearly all in halides, and a like calculation of neutral oxygen vacancies was 0.8 eV off."}, "notes": ["Charges from +1 to −1 were calculated, in a supercell of 50 atoms whose images lie 10.9 Å apart. There, at one mean-value k-point, away from Γ, VASP relaxed ten defect structures with PBEsol, and then, with r²SCAN+rVV10, the best at each charge that the defect held. A relaxation stops, often at its first step in the second functional, once it is predicted to gain under 4 meV more in the first or 8 meV in the second, and that gain is counted. One that runs out of steps may have up to 50 meV left. The size correction (after Kumagai and Oba) uses a static permittivity of 13.5 to 15.6 by axis.", "Only the nearest neighbours are listed, so longer bonds may be left out.", "The remaining notes are on the crystal's structure and ground state.", "The gap in r²SCAN+rVV10 is typically 20 to 30% too narrow, by our tests."], "caution": "Some of these results are doubtful; see the notes after them.", "structure": {"cell": {"a": 4.47, "c": 7.724}, "sites": [["Ba", "1a", 0, 0, 0], ["Mg", "2d", "1/3", "2/3", 0.3772], ["As", "2d", "1/3", "2/3", 0.7265]], "relaxed_in": "r²SCAN+rVV10", "starting_structure": "a calculated one from the Materials Project"}, "values": {"host_band_gap_eV": 1.67, "stable_charges": [1, 0], "transition_levels": [{"charges": "+1/0", "above_valence_band_eV": 1.64, "below_conduction_band_eV": 0.03, "kind": "shallow donor"}], "formation_energy_with_fermi_level_at_valence_band_top_eV": {"+1": -1.26, "0": 0.38}, "formation_energy_with_fermi_level_in_mid_gap_eV": -0.43, "growth_for_these_energies": {"favours_the_defect": "most", "chemical_potentials_from_elements_at_0_K_eV": {"La": -1.72, "Ba": -1.87}, "in_equilibrium_with": ["elemental Mg", "solid Mg₃As₂ from the Materials Project", "solid LaAs from the Materials Project"]}}, "ground_state": {"method": "r²SCAN+rVV10", "program": "our DFT code", "energy_above_hull_meV_per_atom": 0, "magnetic_order": "none"}, "notes_on_the_results": {"notes": ["Aligned by the mean electrostatic potential, HSE06's valence-band top lies 0.21 eV below r²SCAN+rVV10's, and its conduction-band bottom 0.11 eV above r²SCAN+rVV10's, whose gap is 1.35 eV with the supercell's settings. Unless it is said below, a deep level stays put while those edges move, so its depth changes by that edge's shift.", "The level (+1/0) is shallow: no deeper state of its electron was found by a search that began in PBEsol, and a hydrogen-like model with a calculated band mass of 0.38 free-electron masses binds it by roughly 0.026 eV.", "At a charge of +1, it has 6 As at 3.18 to 3.25 Å and 6 Mg at 3.88 Å, where Ba had 6 As at 3.34 Å and 6 Mg at 3.89 Å.", "Where La has a partly filled d or f shell, its levels are less sure, since r²SCAN misplaces such a shell. At a charge of −1 the extra electrons spread widely from each of the search's usual starting structures that settled in PBEsol, whose conduction band lies too low. So four distorted starting structures were relaxed again at a k-point where that band lies 0.12 eV higher. None gave a settled structure with those electrons localised in the gap. A DX centre isn't ruled out.", "With the Fermi level less than 1.26 eV above the valence-band top its energy is below zero, so it would form until it had pushed the Fermi level back."]}, "run_times": {"this_property": ["Our DFT code, r²SCAN single point, 2 runs (5 atoms): 5 s (75 k-points) and 10 s (375 k-points) on 4 vCPUs (AMD EPYC).", "Our DFT code, r²SCAN single point with band energies, 4 runs (5 atoms): from 6 s (75 k-points, bands at 12 k-points) to 11 s (75 k-points, bands at 68 k-points) on 4 vCPUs (AMD EPYC), summing to 33 s.", "Our DFT code, HSE06 single point with band energies (5 atoms, 144 k-points, bands at 1 k-point): 24 s on 16 vCPUs (AMD EPYC).", "Our DFT code, r²SCAN DFPT Γ-point phonons, permittivity and Born charges with their ground state (5 atoms, 144 k-points, 320-point k-mesh for the density and further k-points of its own for the field's response): 25 s on 16 vCPUs (AMD EPYC).", "pydefect, finite-size charge corrections, 9 runs: 2 to 3 s each on 4 vCPUs, summing to 21 s.", "Its runs, timed or not, include those on the perfect crystal, and any on an element, but not those behind its hull of competing phases."]}}